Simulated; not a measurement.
{"formula": "LiLaPd2Ge2", "space_group": "P-3m1", "property": "relaxed structure and formation energy", "method": {"name": "r²SCAN", "program": "dft", "known_error": "On alloys and other crystals with few anions or none in our tests, it missed measured formation enthalpies by 0.05 eV per atom and volumes by 1.5% on average. Its competing phases and elements may have used any of our builds. Put on one zero, their energies agreed within 0.13 meV per atom in nine of ten, but about one magnetic run in fifty ended in another state."}, "notes": ["A learned potential took the relaxation's first steps, and DFT finished it. No distortion of lower symmetry was looked for, except any that an order of spins or orbitals brings, so the crystal may be unstable against one.", "The hull is built from a list of measured and predicted phases of these elements, in the same method. Most of those were relaxed by a learned potential and then loosely by DFT, which in a few left the potential's cell as it was.", "In our tests the cohesive energies of 22 transition metals missed by 0.4 eV per atom on average, and a compound carries its elements' errors in proportion.", "The states at the Fermi level are averaged over about 0.1 eV.", "Our list of phases has no other structure of this formula, so none was compared."], "values": {"formation_energy_eV_per_atom": -0.826, "energy_above_hull_meV_per_atom": 0, "cohesive_energy_eV_per_atom": 4.4, "band_gap_eV": 0.0, "states_at_fermi_level_per_eV_per_atom": 0.41, "unenhanced_sommerfeld_coefficient_mJ_per_K2_per_mol_of_atoms": 0.96, "density_g_per_cm3": 7.47, "volume_Å3_per_atom": 18.66, "magnetic_order": "none", "dimensions_of_bonding": 3, "is_polar": false, "nearest_neighbours_Å": {"Pd–Ge": 2.51, "Li–Pd": 2.66, "La–Ge": 3.16}, "neighbours": {"Li": "6 Pd at 2.66 Å, 6 Ge at 2.92 Å and 2 La at 3.51 Å", "La": "6 Ge at 3.16 Å, 2 Li at 3.51 Å and 6 Pd at 3.56 Å", "Pd": "4 Ge (1 at 2.51 and 3 at 2.54 Å), 3 Li at 2.66 Å, 3 Pd at 3.14 Å and 3 La at 3.56 Å", "Ge": "4 Pd (1 at 2.51 and 3 at 2.54 Å), 3 Li at 2.92 Å and 3 La at 3.16 Å"}, "shortest_distances_of_other_pairs_Å": {"Ge–Ge": 3.96}, "lowest_mixture_of_other_formulas": [{"formula": "La2Pd3Ge3", "space_group": "Pmmn", "share_of_atoms": 0.667, "formation_energy_eV_per_atom": -0.944, "structure_is_by_analogy": true}, {"formula": "Li2PdGe", "space_group": "F-43m", "share_of_atoms": 0.333, "formation_energy_eV_per_atom": -0.548, "structure_is_from": "the Materials Project"}], "energy_above_that_mixture_meV_per_atom": -14}, "structure": {"cell": {"a": 4.289, "c": 7.027}, "sites": [["Li", "1a", 0, 0, 0], ["La", "1b", 0, 0, 0.5], ["Pd", "2d", "1/3", "2/3", 0.1369], ["Ge", "2d", "1/3", "2/3", 0.7799]], "relaxed_in": "r²SCAN", "before_relaxation": {"source": "a calculated one from the Alexandria database", "space_group": "P-3m1", "cell": {"a": 4.32, "c": 7.001}, "sites": [["Li", "1a", 0, 0, 0], ["La", "1b", 0, 0, 0.5], ["Pd", "2d", "1/3", "2/3", 0.1392], ["Ge", "2d", "1/3", "2/3", 0.7758]]}}, "notes_on_the_results": {"notes": ["The formation energy is relative to bcc Li, double hcp La, fcc Pd (ferromagnetic in r²SCAN, unlike the real metal; the moments lower that metal by about 10 meV per Pd atom) and diamond Ge.", "The relaxed crystal is itself among the listed phases, one from Alexandria.", "No lower state came from starting with parallel spins."]}, "run_times": {"relaxation_and_ground_state": ["The learned potential PET-MAD, first guess at the structure, which DFT may not use (6 atoms): 12 s on 4 vCPUs (Intel Xeon).", "r²SCAN single point, 5 runs (6 atoms): from 8 s (320 k-points, light settings) to 14 s (320 k-points, spin-polarised, light settings) on 4 vCPUs (Intel Xeon), summing to 54 s.", "r²SCAN relaxation (6 atoms, 450 k-points, 6 steps): 38 s on 4 vCPUs (Intel Xeon).", "r²SCAN single point with band energies (6 atoms, 450 k-points, bands at 254 k-points): 22 s on 4 vCPUs (Intel Xeon).", "Together these used 8.4 vCPU-minutes."]}}